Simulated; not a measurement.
{"formula": "Cu3Ni3S8", "space_group": "R-3m", "property": "orbital make-up of the electronic states", "method": {"name": "r²SCAN, with Löwdin's projections of the states", "program": "our DFT code", "known_error": "In our tests on 61 crystals, our DFT code and VASP agreed within 0.05 eV on a centre and 1 point on a share nine times in ten, but another choice of orbitals often changes a share by 10 to 60% of itself, and typically moves a centre by 0.1 eV, or by 0.3 for an early metal's d and 0.7 for a metal's p."}, "notes": ["Our DFT code projects the states on free atoms' orbitals, made orthogonal by Löwdin's method, and our own script averages over energy, so counts and shares are approximate.", "A shell's centre is the mean energy of the middle 80% of its filled states, over all its element's atoms, and its marks are the means around their 10% and 90% points. Its count includes its share of the bonds, so a formally empty shell has one too.", "Energies are from the Fermi level, and states are counted down to −12 eV, or −17 for S 3p. A shell may have gaps between its marks, so its centre is a mean and needn't be a level. Weight in a distant band can pull a mark far out, and the centre too.", "Densities of states are of both spins, and are converged to about 5%, except beside narrow peaks and in dips. Those at the Fermi level are averaged over about 0.1 eV, so beside a steep edge they take in its tail.", "The rest of the states lies in shells that aren't named, such as most elements' outer s, or in no orbital, as between the atoms. Most metals' empty p shells aren't projected on, so their neighbours' counts and shares take in part of that weight.", "The remaining notes are on the crystal's structure and ground state.", "Without a U, r²SCAN can turn an insulating sulfide or selenide with moments into a metal, as r²SCAN did GaV₄S₈ in our tests, though most such metals had no gap in HSE06 either."], "caution": "The crystal's structure or ground state is in some doubt; see the notes after the results.", "structure": {"cell": {"a": 6.779, "c": 16.611}, "sites": [["Cu", "3a", 0, 0, 0], ["Cu", "6c", 0, 0, 0.3767], ["Ni", "9d", 0.5, 0, 0.5], ["S", "6c", 0, 0, 0.2398], ["S", "18h", 0.1544, 0.8456, 0.0898]], "relaxed_in": "r²SCAN", "starting_structure": "a calculated one from the Alexandria database"}, "values": {"filled_shells": {"Cu 3d": {"electrons_per_atom": 9.5, "centre_eV": -3.14, "lower_mark_eV": -4.9, "upper_mark_eV": -1.6}, "Ni 3d": {"electrons_per_atom": 8.5, "centre_eV": -3.04, "lower_mark_eV": -5.0, "upper_mark_eV": -1.6}, "S 3p": {"electrons_per_atom": 4.6, "centre_eV": -4.02, "lower_mark_eV": -6.4, "upper_mark_eV": -1.0}}, "states_at_the_fermi_level_per_eV_per_atom": 0.53, "mean_states_per_eV_per_atom_in_ranges_from_the_fermi_level": {"−1.5 to 0 eV": 0.48, "−0.3 to 0 eV": 0.55, "0 to 0.3 eV": 0.59, "0 to 1.5 eV": 0.59}, "shares_at_the_fermi_level_percent": {"S 3p": 60, "Ni 3d": 18, "Cu 3d": 17, "the rest": 5}, "states_at_the_fermi_level_per_eV_per_atom_of_its_element": {"Cu 3d": 0.41, "Ni 3d": 0.45, "S 3p": 0.55}}, "ground_state": {"method": "r²SCAN", "program": "our DFT code", "energy_above_hull_meV_per_atom": 47, "magnetic_order": "ferromagnetic"}, "notes_on_the_results": {"notes": ["Within 1.5 eV of the Fermi level the density of states, per eV and atom and averaged over about 0.1 eV, is highest (0.74) at +1.05 eV. Within 1.5 eV of the Fermi level it is lowest (0.31) at −1.10 eV.", "The remaining notes are on the crystal's structure and ground state.", "DFT often gives a metal weak moments that the real one lacks, so this one's may not be real."]}, "run_times": {"this_property": ["Our DFT code, r²SCAN single point with density of states (14 atoms, 7×7×7 k-mesh, 12×12×12 k-mesh for the density of states, spin-polarised): 66 s on 16 vCPUs (AMD EPYC)."]}}